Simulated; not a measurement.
{"formula": "Ti3NbAu2C2", "space_group": "P3m1", "property": "Bader charges", "method": {"name": "r²SCAN, with Bader's analysis of the density", "program": "our DFT code", "known_error": "In our tests on over 100 crystals, our DFT code's and VASP's mean charges of an element differed by 0.01 e in the median, and by about 0.3 e at most, in perchlorates, where our DFT code's match a calculation with all the electrons."}, "notes": ["Sites are numbered by element in the order of the structure's list, and are given only where an element's atoms differ by 0.05 e or more.", "A Bader charge is not an oxidation state: in a salt it's usually smaller, and in an alloy it also counts how the atoms share the space.", "Our own script averages the atoms' charges, and gives any maximum of the density on a bond between two like atoms of a non-metal or metalloid to those atoms.", "Electrons between the atoms, as in an electride, count as an atom's unless the density has a maximum there.", "The values leave out spin–orbit coupling."], "structure": {"cell": {"a": 3.085, "c": 13.699}, "sites": [["Ti", "1a", 0, 0, 0], ["Ti", "1a", 0, 0, 0.3249], ["Ti", "1b", "1/3", "2/3", 0.4939], ["Nb", "1b", "1/3", "2/3", 0.8257], ["Au", "1a", 0, 0, 0.6554], ["Au", "1b", "1/3", "2/3", 0.1622], ["C", "1c", "2/3", "1/3", 0.4094], ["C", "1c", "2/3", "1/3", 0.9172]], "relaxed_in": "r²SCAN", "starting_structure": "a calculated one, made by putting other elements into a structure from the Materials Project or the Crystallography Open Database and relaxing it with the learned potential PET-OMat"}, "values": {"mean_charges_e": {"Ti": 1.6, "Nb": 1.39, "Au": -1.09, "C": -2.0}, "charges_of_unlike_sites_e": {"Au1": -1.04, "Au2": -1.13, "C1": -2.05, "C2": -1.96}, "mean_basin_volumes_Å3": {"Ti": 9.3, "Nb": 13.2, "Au": 23.3, "C": 12.6}}, "ground_state": {"method": "r²SCAN", "program": "our DFT code", "energy_above_hull_meV_per_atom": 39, "magnetic_order": "none"}, "run_times": {"this_property": ["Our DFT code, r²SCAN single point with Bader charges (8 atoms, 972 k-points): 35 s on 4 vCPUs (AMD EPYC)."]}}